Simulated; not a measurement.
{"formula": "LaPd3", "space_group": "Pm-3m", "property": "relaxed structure and ground state", "method": {"name": "rVV10", "program": "VASP 6.6.1", "in_general": "The crystal is relaxed with density functional theory in VASP, a plane-wave PAW code, using rVV10, a nonlocal van der Waals functional, with spin. DFT starts from a learned potential's guess (PET-MAD or PET-OMat) where that lies near the starting structure, and from the starting structure too where the guess goes far. A few collinear magnetic orders are tried wherever a moment survives, and the relaxation keeps the starting symmetry unless such an order lowers it. All this is at 0 K, for perfectly ordered crystals, without zero-point energy, spin–orbit coupling or a Hubbard U. VASP gives the energies, forces and stresses, and our own optimiser moves the atoms and the cell, with the stress corrected for the finite cutoff."}, "structure": {"cell": {"a": 4.272}, "sites": [["La", "1a", 0, 0, 0], ["Pd", "3c", 0, 0.5, 0.5]], "relaxed_in": "rVV10", "starting_structure": "a measured one from the Crystallography Open Database", "before_relaxation": {"space_group": "Pm-3m", "cell": {"a": 4.228}, "sites": [["La", "1a", 0, 0, 0], ["Pd", "3c", 0, 0.5, 0.5]]}}, "values": {"volume_Å3_per_atom": 19.5, "density_g_per_cm3": 9.76, "formation_energy_eV_per_atom": -0.803, "band_gap_eV": 0.0, "magnetic_order": "none"}, "measured": ["Measured at an unlisted temperature: a = 4.228 Å (Croft and Levine, Journal of Applied Physics 53, 2122, 1982; COD 1523422). The relaxed volume is 3.1% larger."], "notes_on_the_results": {"notes": ["Relaxed LaPd₃: space group Pm-3m, 4 atoms in the primitive cell, 19.50 Å³ per atom, 9.76 g/cm³", "Neighbours: La has 12 Pd at 3.02 Å [cuboctahedron]. Pd has 4 La at 3.02 Å and 8 Pd at 3.02 Å [cuboctahedron].", "Formation energy: −0.803 eV per atom, from double hcp La (space group P6_3/mmc) and fcc Pd (space group Fm-3m, ferromagnetic in rVV10, unlike the real metal).", "Magnetism: no moments. No lower state came from starting with parallel spins.", "Band gap (rVV10): none, so it is a metal. The density of states at the Fermi level, averaged over about 0.1 eV, is 0.25 per eV per atom."]}, "run_times": {"this_calculation": ["VASP, rVV10 single point, 3 runs (4 atoms, light settings): from 37 s (500 k-points, spin-polarised) to 46 s (54 k-points, spin-polarised) on 16 vCPUs, summing to 2.0 min.", "The learned potential PET-OMat, finite-difference Hessian to precondition DFT's relaxation, 2 runs (4 atoms): 7 to 9 s each on 4 vCPUs (AMD EPYC).", "VASP, rVV10 relaxation, 2 runs (4 atoms, 3 steps): 85 s (256 k-points) and 2.2 min (1,458 k-points) on 16 vCPUs.", "VASP, rVV10 single point with band energies (4 atoms, 9×9×9 k-mesh, bands at 68 k-points): 56 s on 16 vCPUs (Intel Xeon).", "Together these used 1.8 vCPU-hours."]}}